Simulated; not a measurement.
{"step": "SiCl2I* → SiCl2* + I*", "face": "C54-TiSi₂(111)", "about": "Part of a network of reactions for the thermal atomic layer deposition of TiSi2 on itself. The slab was cut from the crystal at rev-vdW-DF2's lattice (a = 4.805, b = 8.267, c = 8.541 Å), and is 6.9 Å thick, with its lowest 42% of atoms held and Si outermost. In rev-vdW-DF2 it had the lowest surface energy of 26 endings of 9 low-index faces that aren't polar, each in its smallest cell, at chemical potentials midway between those of the film's equilibria with its two neighbouring solids. In rev-vdW-DF2's tests of this slab with Cl, CO and an adatom, a finer k-mesh than the energies' moved an energy of adsorption by up to 0.01 eV (1.1%), a wider cell (where the site was the same) by 0.006 eV (0.5%), and more held layers by 0.04 eV (3.5%), where the percentages are of those energies' mean size. The film is taken to be this form of the crystal, though it may grow in another, or be amorphous.", "method": "Plane-wave PAW DFT in our DFT code. rev-vdW-DF2 made the structures and vibrations, from starts that learned potentials proposed, and r²SCAN+rVV10, optB88-vdW and RPBE are single points on those structures. optB88-vdW is close kin to rev-vdW-DF2, so their agreement shows little, and RPBE has no dispersion, so it binds large fragments too weakly. A star marks what is adsorbed. Each fragment is alone in its cell on a clean face, where a film that grows is crowded and rough. Energies are electronic, with no zero-point energy unless they say so. The slab is Ti24Si48, with its lowest 30 atoms held, in a cell of 1.36 nm² by 22.5 Å, with a dipole correction. Its k-mesh is 2×2 shifted for structures and 3×3 for energies, which are extrapolated from a Gaussian smearing of 0.2 eV. Each energy had a search for lower electronic states. rev-vdW-DF2's also tested for a magnet, and the other methods have spin only where it found one. Wavenumbers are with the slab held still, so by the reduced mass the stretch of a bond to one of its atoms is too low, by up to about half where that atom is much the lighter. Reactants and products are each at their lowest found, and apart, from runs that aren't among those timed here. Atoms count as bonded within 1.22 times the sum of their covalent radii plus 0.1 Å, and hollows of different stacking aren't told apart.", "search": "The learned potential PET-MAD began 18 scans and 40 guesses with the bonds half made, and refined the lowest, which it also tried at 24 other places. Another learned potential climbed from 32 copies of the lowest tops. DFT tried 2 of the lowest paths, and a lower one may exist. Moves between sites and conformers are taken to be faster than the step. One calculator jumped between all these structures, which is the likely cause of any warning on its trajectory's energy.", "known_errors": ["Against 15 barriers of small molecules on Ru, Rh, Ir and NiAl, derived from measurements (three are those of functionals that match molecular beams, one of them RPBE), the mean absolute error was 0.41 eV (46% of the mean size) in rev-vdW-DF2, 0.50 (55%) in r²SCAN+rVV10, 0.35 (39%) in optB88-vdW and 0.16 (18%) in RPBE. On average rev-vdW-DF2 put the 7 from the gas 0.56 eV (77%) too low, the 5 splittings on the surface 0.29 eV (31%) too low and the 3 recombinations 0.28 eV (22%) too high. In rev-vdW-DF2, 29 differences between them of over 0.2 eV (0.87 on average) were 58% off, and 86% had the right sign. So rev-vdW-DF2 missed our pass mark (0.2 eV and 25%, with differences under 50% off and 85% right in sign). RPBE met it. Trends between faces are barely tested. No measured case had a halogen, a precursor or a large ligand, or was on Mo or a silicide.", "A random 162 steps were searched again on PET-MAD alone, about three times as hard and from another seed. In rev-vdW-DF2 its top was over 0.1 eV lower (about 14% of a typical barrier) in 24, and that much higher in 11. Only 10 of the lower ones were converged saddles that lead to the products, and those were at most 0.5 eV lower.", "As a test of the program alone, VASP made r²SCAN+rVV10 single points on the same structures for 1099 steps of smaller fragments without spin. Its barriers differed from our DFT code's by a mean 0.004 eV (0.6% of their mean size), and by at most 0.03."], "outcome": "The top is a saddle that was converged on DFT's forces, with a negative curvature along its mode. DFT relaxations from its two sides gave the structures before and after it. Those could stop at 0.05 eV/Å, so either may be a shelf and no true minimum.", "top_above_the_reactants_eV": {"rev-vdW-DF2": 0.08, "r²SCAN+rVV10": 0.08, "optB88-vdW": 0.08, "RPBE": 0.04, "range": "0.04 eV, of values near zero (0.00 eV without RPBE)"}, "reaction_energy_eV": {"rev-vdW-DF2": -0.16, "r²SCAN+rVV10": -0.17, "optB88-vdW": -0.12, "RPBE": -0.15, "range": "0.05 eV, 33% of their mean size (0.05 eV without RPBE)", "signs": "agree"}, "rates": {"about": "By transition-state theory, at kT/h over the highest in free energy of the top and the two sides, with no tunnelling, diffusion or count of equivalent paths. Where two fragments meet, a constant is per site, and is to be multiplied by both coverages. The adsorbate's atoms vibrate harmonically on a rigid slab, with imaginary modes and those under 50 cm⁻¹ raised to that, which understates the entropy of what is loosely bound.", "°C": [200, 300, 400], "forward": {"rev-vdW-DF2_zero_point_change_to_the_top_eV": -0.01, "rev-vdW-DF2_prefactor_over_the_top_at_300_°C_per_s": "2.5e+12", "log10_rate_constant_per_s": {"rev-vdW-DF2": [11.6, 11.7, 11.8], "r²SCAN+rVV10": [11.6, 11.8, 11.9], "optB88-vdW": [11.6, 11.7, 11.8], "RPBE": [12.0, 12.1, 12.2], "range": [0.4, 0.4, 0.4], "range_without_RPBE": [0.0, 0.1, 0.1]}}, "backward": {"rev-vdW-DF2_zero_point_change_to_the_top_eV": 0.0, "rev-vdW-DF2_prefactor_over_the_top_at_300_°C_per_s": "9.5e+11", "log10_rate_constant_per_s": {"rev-vdW-DF2": [9.4, 9.9, 10.2], "r²SCAN+rVV10": [9.3, 9.8, 10.1], "optB88-vdW": [9.8, 10.2, 10.5], "RPBE": [10.0, 10.4, 10.6], "range": [0.7, 0.6, 0.5], "range_without_RPBE": [0.5, 0.4, 0.4]}}}, "in_rev-vdW-DF2": {"apart": {"SiCl2I*": "Si to 1 Si and 1 Ti; I to 1 Si", "SiCl2*": "Si to 2 Si and 1 Ti", "I*": "I to 1 Si and 1 Ti"}, "along_the_path": {"before": {"eV_against_the_top_on_the_structures_mesh": -0.08, "parting_Si2–I4_Å": 2.66, "bonded": "Si to 1 Si and 1 Ti; I to 1 Si"}, "top": {"eV_against_the_top_on_the_structures_mesh": 0.0, "parting_Si2–I4_Å": 3.23, "bonded": "Si to 1 Si and 1 Ti; I to 1 Si"}, "after": {"eV_against_the_top_on_the_structures_mesh": -0.17, "parting_Si2–I4_Å": 4.45, "bonded": "Si to 1 Si and 1 Ti; I to 1 Si and 1 Ti"}}, "at_the_top": {"bonds_to_the_slab_Å": {"Si2–Ti(s)": [2.49], "Si2–Si(s)": [2.63], "I4–Si(s)": [2.62]}, "own_bonds_Å": {"Cl1–Si2": 2.09, "Si2–Cl3": 2.09}, "bader_charge_e": -0.58, "bader_charges_e": {"Cl1": -0.73, "Si2": 1.28, "Cl3": -0.73, "I4": -0.39}, "work_function_eV": {"clean": 4.68, "with_it": 5.1}, "d_band_centre_of_the_bonded_atoms_when_clean_eV": 1.13, "largest_move_of_a_slab_atom_Å": 0.22, "wavenumbers_cm-1": "32i 23 36 63 85 109 114 122 170 221 481 496", "structure_Å": "Cl1 0.00 0.00 2.67; Si2 -0.78 1.53 1.49; Cl3 -2.20 2.43 2.74; I4 1.32 3.70 2.62; Ti(s) -0.73 1.87 -0.98; Si(s) -2.40 0.12 -0.02; Si(s) 0.58 3.88 0.11"}}, "run_times": ["a search for a fragment's poses with the learned potential PET-MAD (76 atoms): 364 s on 16 vCPUs (AMD EPYC).", "a search for a step's saddles with the learned potential PET-MAD (76 atoms): 987 s on 16 vCPUs (AMD EPYC).", "rev-vdW-DF2 search for a saddle and its ends in our DFT code, with the learned potential PET-MAD choosing the steps (76 atoms): 483 s on 16 vCPUs (AMD EPYC).", "rev-vdW-DF2 relaxation of a slab in our DFT code (72 atoms): 25 s on 16 vCPUs (AMD EPYC).", "rev-vdW-DF2 single point on a slab in our DFT code, with a search for lower electronic states, 3 runs (72 to 76 atoms): 15 to 283 s each on 16 vCPUs (AMD EPYC).", "r²SCAN+rVV10 single point on a slab in our DFT code, with a search for lower electronic states, 2 runs (72 to 76 atoms): 68 to 141 s each on 16 vCPUs (AMD EPYC).", "optB88-vdW single point on a slab in our DFT code, with a search for lower electronic states, 2 runs (72 to 76 atoms): 23 to 51 s each on 16 vCPUs (AMD EPYC).", "RPBE single point on a slab in our DFT code, with a search for lower electronic states, 2 runs (72 to 76 atoms): 31 to 35 s each on 16 vCPUs (AMD EPYC).", "searches for saddles and their ends with a learned potential, and not DFT (76 atoms): 16 s on one shared H100.", "rev-vdW-DF2 force constants of an adsorbate by finite differences in our DFT code (76 atoms): 385 s on 16 vCPUs (AMD EPYC)."]}